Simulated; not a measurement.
{"formula": "Mn2Te2Se", "space_group": "R-3m", "property": "one free layer's structure and bands, and the energy to peel it off the crystal", "method": {"name": "r²SCAN+rVV10", "program": "dft", "known_error": "Layers with moments or a Hubbard U are all but untested against measurement, and in our tests of r²SCAN+rVV10 on others its exfoliation energies lay within the wide scatter of measurements for three crystals and 35% under the one measurement for a fourth, and of gapless layers only graphene has been compared, whose work function it put 0.3 eV too low."}, "notes": ["The layer's values leave out spin–orbit coupling.", "The free layer keeps the order of spins that it has within the crystal, and no other was tried.", "r²SCAN can give a metal moments that the real one lacks, so the layer's may be false, and so may the bands that it has with them.", "The shortest contact between the crystal's layers is Te–Te.", "The layer was relaxed with about 14 Å of vacuum between its images, keeping its symmetry, and wasn't tested for distortions or unstable vibrations. Its cell is converged to about 0.3% by its stress, with any steps made between relaxations in fixed cells.", "The space group and the ground state are the bulk crystal's, as are the sizes of the errors in the later notes, though their warnings about the method hold for the layer too.", "The remaining notes are on the crystal's structure and ground state.", "Without a U, r²SCAN+rVV10 can turn an insulating sulfide or selenide with moments into a metal, as r²SCAN did GaV₄S₈ in our tests, though most such metals had no gap in HSE06 either.", "r²SCAN+rVV10 can give a metal moments that are too large, or that the real one lacks, and can choose the wrong order.", "r²SCAN's large moments on Mn made several metals' volumes over 5% too large in our tests."], "caution": "Some of these results are doubtful; see the notes after them.", "structure": {"free_layer": {"layer_group_in_its_standard_setting": "p-3m1", "cell": {"a": 3.781, "b": 3.781, "gamma": 120.0}, "columns": ["element", "x", "y", "height_Å", "moment_within_its_sphere_μB"], "atoms": [["Mn", 0.6667, 0.3333, -1.595, 4.07], ["Mn", 0.3333, 0.6667, 1.595, 4.07], ["Te", 0.3333, 0.6667, -3.205, -0.18], ["Te", 0.6667, 0.3333, 3.205, -0.18], ["Se", 0.0, 0.0, 0.0, -0.02]], "relaxed_in": "r²SCAN+rVV10"}, "bulk_crystal": {"cell": {"a": 3.803, "c": 29.04}, "sites": [["Mn", "6c", 0, 0, 0.3881], ["Te", "6c", 0, 0, 0.2237], ["Se", "3a", 0, 0, 0]], "relaxed_in": "r²SCAN+rVV10", "starting_structure": "a calculated one from the Alexandria database"}}, "values": {"exfoliation_energy_meV_per_Å2": 21.4, "exfoliation_energy_meV_per_atom": 54, "exfoliation_energy_from_a_better_stacking_meV_per_Å2": 22.4, "layer_band_gap_eV": 0.0, "layer_states_at_fermi_level_per_eV_per_atom": 0.31, "layer_work_function_eV": 5.17, "layer_magnetic_order": "ferromagnetic", "layer_net_moment_μB_per_formula_unit": 8.0, "layer_thickness_between_outermost_nuclei_Å": 6.41, "layer_strain_when_freed_percent": -0.6, "layer_spacing_in_the_crystal_Å": 9.68, "shortest_contact_between_layers_Å": 3.97}, "ground_state": {"method": "r²SCAN+rVV10", "program": "dft", "energy_above_hull_meV_per_atom": 63, "magnetic_order": "ferromagnetic"}, "notes_on_the_results": {"notes": ["By an estimate from runs of rigid layers, the crystal would gain 1.0 meV/Å² by sliding its layers to another stacking.", "The remaining notes are on the crystal's structure and ground state.", "The Mn ions lie on a symmetry axis and, by a rough count from the net moment, may have their d level partly filled, and no run started from a Jahn–Teller distortion that alternates from ion to ion. So r²SCAN+rVV10 could have missed a gap that needs such a distortion, or an order of the orbitals or charges."]}, "run_times": {"this_property": ["r²SCAN+rVV10 single point, 4 runs (5 atoms, 1,575 k-points, spin-polarised): 12 to 36 s each on 16 vCPUs (AMD EPYC), summing to 1.7 min.", "r²SCAN+rVV10 single point, 2 runs (5 atoms, 225 k-points, spin-polarised, cell with vacuum): 19 to 21 s each on 4 vCPUs (AMD EPYC).", "r²SCAN+rVV10 relaxation in a fixed cell, 3 runs (5 atoms, 225 k-points, spin-polarised, cell with vacuum): from 10 s to 11 s (both of those: 4 steps) on 16 vCPUs (AMD EPYC), summing to 32 s.", "r²SCAN+rVV10 single point with band energies (5 atoms, 225 k-points, bands at 115 k-points, spin-polarised, cell with vacuum): 14 s on 16 vCPUs (AMD EPYC).", "r²SCAN+rVV10 single point with band energies (5 atoms, 225 k-points, bands at 22 k-points, spin-polarised, cell with vacuum): 27 s on 4 vCPUs (AMD EPYC).", "Together these used 44 vCPU-minutes."]}}